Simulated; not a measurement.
{"formula": "NbS2", "space_group": "Cmcm", "property": "a calculation that gave no result", "of": {"calculation": "a fit to the energies of spin orders", "settings": {"transition": "Néel"}}, "method": {"name": "a fit to the energies of spin orders, for the crystal as relaxed in r²SCAN+rVV10", "program": "The DFT code for the ground state"}, "notes": ["The remaining notes are on the crystal's structure and ground state.", "A crystal with this formula and space group has been made, but this one began from another, predicted structure, and needn't have the same arrangement of atoms.", "The crystal's structure is within 0.1 Å of space group P6_3/mmc.", "r²SCAN+rVV10 can choose the wrong magnetic order, or give one to a crystal that really has none."], "caution": "The crystal's structure or ground state is in some doubt; see the notes after the results.", "structure": {"cell": {"a": 3.337, "b": 5.793, "c": 12.149}, "sites": [["Nb", "4c", 0, 0.0026, 0.25], ["S", "8f", 0, 0.3341, 0.1217]], "relaxed_in": "r²SCAN+rVV10", "starting_structure": "a calculated one from the Alexandria database"}, "ground_state": {"method": "r²SCAN+rVV10", "program": "dft", "energy_above_hull_meV_per_atom": 0, "magnetic_order": "antiferromagnetic", "kind_of_order_is_decided_in_this_method": false}, "notes_on_the_results": {"notes": ["Like atoms have unlike moments in this crystal, so its orders don't differ by their spins' directions alone.", "The remaining notes are on the crystal's structure and ground state.", "The crystal's relaxation began in space group P6_3/mmc with 6 atoms in the primitive cell, and didn't keep that symmetry.", "The magnetic order is undecided, since the lowest states are too close to rank with confidence. DFT often gives a metal weak moments that the real one lacks, so this one's may not be real.", "Calculated moments can open a gap as narrow as this crystal's in one that is really a metal, as r²SCAN's do in TaSe₂, though a real gap may also be wider."]}}